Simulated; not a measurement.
{"formula": "YMg6Ag4", "space_group": "P-6m2", "property": "electric field gradients and quadrupole couplings", "method": {"name": "r²SCAN", "program": "dft", "known_error": "In our tests on 74 crystals, 83 quadrupole couplings of various elements lay typically 10% from the measured ones, and within 25% four times in five, though small ones can be far off."}, "notes": ["The gradients are for atoms at rest. Vzz is the tensor's principal value of largest size. A coupling is the size of eQVzz/h, for the isotope's tabulated quadrupole moment Q (Stone, IAEA, INDC(NDS)-0833, 2021). A site's number counts its element's sites in the structure's order."], "caution": "Some of these results are doubtful; see the notes after them.", "structure": {"cell": {"a": 7.866, "c": 4.284}, "sites": [["Y", "1a", 0, 0, 0], ["Mg", "3j", 0.5333, 0.4667, 0], ["Mg", "3k", 0.1986, 0.8014, 0.5], ["Ag", "1c", "1/3", "2/3", 0], ["Ag", "3k", 0.7995, 0.2005, 0.5]], "relaxed_in": "r²SCAN", "starting_structure": "a calculated one from the Alexandria database"}, "values": {"sites": {"Y": {"Vzz_1e21_V_per_m2": -2.81, "asymmetry": 0.0}, "Mg1": {"Vzz_1e21_V_per_m2": 0.14, "asymmetry": 0.71, "Vzz_axis": "at right angles to c (towards a neighbouring Ag)", "isotope": "25Mg", "quadrupole_coupling_size_MHz": 0.651, "highest_NQR_line_MHz": 0.181}, "Mg2": {"Vzz_1e21_V_per_m2": 0.56, "asymmetry": 0.89, "Vzz_axis": "along c", "isotope": "25Mg", "quadrupole_coupling_size_MHz": 2.71, "highest_NQR_line_MHz": 0.731}, "Ag1": {"Vzz_1e21_V_per_m2": -2.02, "asymmetry": 0.0}, "Ag2": {"Vzz_1e21_V_per_m2": -4.4, "asymmetry": 0.05}}}, "ground_state": {"method": "r²SCAN", "program": "dft", "energy_above_hull_meV_per_atom": 49, "magnetic_order": "none"}, "notes_on_the_results": {"notes": ["At Mg1, a coarser mesh of k-points changes the gradient by 27%.", "At Mg2, a coarser mesh of k-points changes the gradient by 7%.", "At Y, Ag1 and Ag2, a coarser mesh of k-points may change the gradient by up to a quarter, or by 0.04 × 10²¹ V/m² where it is small.", "Where the asymmetry is near 1, Vzz's sign and axis say little.", "The remaining notes are on the crystal's structure and ground state.", "The crystal's relaxation moved far from the starting structure."]}, "run_times": {"this_property": ["r²SCAN single point with electric field gradients, 2 runs (11 atoms): 55 s (588 k-points) and 74 s (960 k-points) on 4 vCPUs (Intel Xeon)."]}}